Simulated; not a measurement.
{"formula": "MnRuIrAl", "space_group": "F-43m", "property": "Mössbauer parameters", "of": {"nucleus": "99Ru"}, "method": {"name": "r²SCAN", "program": "dft", "known_error": "In our tests its isomer shifts missed 11 measured ones by 0.06 mm/s on average, of a range of 1.9."}, "notes": ["The parameters are for atoms at rest. Velocities are for the γ ray of 89.4 keV. The coupling is eQVzz, for the excited level's tabulated quadrupole moment Q of +231 mb (Stone, IAEA, INDC(NDS)-0833, 2021).", "The hyperfine field rests on the calculated magnetic order, leaves out its orbital and dipolar parts, which can be as large, and isn't given as a value. In our tests on two oxides, with parallel spins, it was 0.9 and 2.9 times the measured one.", "The isomer shift is against Ru metal, from the density at the nucleus by a straight line that is fitted to the measured shifts of 11 sites. Four of those are complex ions, which we calculated in salts of our own choice. We haven't compared this nucleus's calculated couplings with measured ones.", "Spin–orbit coupling is left out, which can move the gradients at and beside Ir. In our tests it moved some heavy elements' by next to nothing, and Bi's in Bi₂Se₃ by over half.", "The gradients are those of the magnetic state, whose order, uneven filling of the orbitals or slight distortion can give a site a gradient or an asymmetry that the structure's symmetry forbids.", "The remaining notes are on the crystal's structure and ground state.", "r²SCAN can give a metal moments that are too large, or that the real one lacks, and can choose the wrong order."], "values": {"sites": {"Ru": {"isomer_shift_mm_per_s": -0.37, "quadrupole_coupling_mm_per_s": 0.0, "Vzz_1e21_V_per_m2": 0.009, "asymmetry": 0, "Vzz_axis": "along ⟨111⟩ (along its bonds to Al and Mn)", "contact_hyperfine_field_T": null}}}, "structure": {"cell": {"a": 5.988}, "sites": [["Mn", "4a", 0, 0, 0], ["Ru", "4c", 0.25, 0.25, 0.25], ["Ir", "4d", 0.75, 0.75, 0.75], ["Al", "4b", 0.5, 0.5, 0.5]], "relaxed_in": "r²SCAN", "starting_structure": "a calculated one from the Alexandria database"}, "ground_state": {"method": "r²SCAN", "program": "dft", "energy_above_hull_meV_per_atom": 0, "magnetic_order": "antiferromagnetic"}, "notes_on_the_results": {"notes": ["At Ru the calculation gives a contact hyperfine field of size 1.7 T.", "By Löwdin's projections, Ru's d orbitals hold 7.56 electrons, and dxy + dx²−y² − (dxz + dyz)/2 − dz² is +0.01, with z along the axis of Vzz. These counts move charge from anions to cations, so they compare only between sites with like neighbours, and to about 0.03 electron. A positive imbalance makes Vzz more positive, but uneven p orbitals, which aren't counted, often outweigh it.", "The structure's symmetry would allow no gradient at Ru, but the magnetic order, or a distortion too slight to be shown, breaks that symmetry."]}, "run_times": {"this_property": ["r²SCAN single point with electric field gradients, 2 runs (8 atoms, spin-polarised): 32 s (1,728 k-points) and 45 s (4,000 k-points) on 16 vCPUs (AMD EPYC).", "r²SCAN single point (8 atoms, 864 k-points, spin-polarised): 63 s on 4 vCPUs (AMD EPYC).", "Together these used 25 vCPU-minutes."]}}